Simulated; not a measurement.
{"formula": "TaPd2Te3", "space_group": "P2_1/m", "property": "optical response and colour of a metal", "method": {"name": "r²SCAN+rVV10", "program": "dft", "known_error": "In our tests on 21 metals, its reflectance near 633 nm missed the measured one by 4 percentage points in the median, but by 19 to 28 in copper, TiN and AuAl₂, and in an earlier test by 38 in VN."}, "notes": ["The spectrum is that of independent particles, without local fields or spin–orbit coupling. The free electrons' damping isn't calculated, but taken as 0.1 eV. The transitions between bands are smeared by 0.1 eV, and their lifetimes, which would smooth peaks and dips, are left out.", "A reflectance is a flat surface's at normal incidence, and the colour is that of its mirror reflection in daylight. They and ε are means over polarisations. The film is free-standing and has that mean ε, and the sunlight is AM1.5G. The sphere is far smaller than the wavelength, and a value for a range is a mean over photon energy.", "Local fields would change ε most for light polarised perpendicular to its layers.", "The lowest plasmon is taken as the first energy at which ε₁ rises through zero with an ε₂ under 2, or under 5 if that zero is sharp. The strongest peak of energy loss can lie far higher. Over 8 eV ε₁ often grazes zero, so the plasmon can be many eV wide, and another zero could have counted. Its energy hasn't been tested against measurement."], "values": {"unscreened_plasma_energy_of_free_electrons_eV": 2.15, "least_unscreened_plasma_energy_over_polarisations_eV": 0.92, "polarisation_of_plasmon_and_onset": "in the direction in which the crystal conducts best", "lowest_plasmon_eV": 16.85, "interband_onset_eV": null, "reflectance_percent": {"450 nm": 42, "550 nm": 42, "633 nm": 40, "650 nm": 40}, "permittivity_at_633_nm": {"ε1": 9.6, "ε2": 12}, "interband_ε2": {"0.5 eV": 29, "0.75 eV": 14, "1 eV": 12, "1.25 eV": 11, "1.5 eV": 10, "2 eV": 12, "3 eV": 13, "5 eV": 8.1}, "colour_CIELAB": {"L*": 71, "a*": -2, "b*": -1, "C*": 2}, "sunlight_absorbed_by_an_opaque_piece_percent": 57, "daylight_through_a_10_nm_film_percent": 31, "width_of_hyperbolic_range_eV": 0.0, "absorption_of_a_small_sphere_in_water_um2_per_um3": {"400 to 700 nm": 12, "700 to 1350 nm": 5.4}, "mean_interband_ε2_from_800_to_2500_nm": 14}, "structure": {"cell": {"a": 7.746, "b": 3.753, "c": 10.492, "beta": 104.69}, "sites": [["Pd", "2e", 0.0566, 0.25, 0.4267], ["Pd", "2e", 0.6061, 0.25, 0.091], ["Ta", "2e", 0.2127, 0.25, 0.7032], ["Te", "2e", 0.5728, 0.25, 0.8204], ["Te", "2e", 0.6966, 0.25, 0.4768], ["Te", "2e", 0.9591, 0.25, 0.1651]], "relaxed_in": "r²SCAN+rVV10", "starting_structure": "a calculated one from the Alexandria database"}, "ground_state": {"method": "r²SCAN+rVV10", "program": "dft", "energy_above_hull_meV_per_atom": 12, "magnetic_order": "none"}, "notes_on_the_results": {"notes": ["The free electrons' plasma energy is 2.15 eV (3.2 along b, 1.6 at 40° from a and 0.9 at 25° from c). The plasmon is given for light polarised in the direction in which the crystal conducts best. That polarisation's ε₁ first rises through zero at 1.26 eV, but with an ε₂ of 17 that is too damped to count as a plasmon. The lowest zero that is sharp, or has little loss, is the plasmon at 16.85 eV.", "Up to 8 eV, the mean ε₂ of the transitions between bands has a local peak of 15 at 2.4 eV. For light polarised in the direction in which the crystal conducts best, the ε₂ of the transitions between bands is already over 1 at 0.3 eV, the lowest energy that is looked at, so no onset is given. A clear window, in which it stays under 1 just above the plasmon, is looked for only where the plasmon lies under 5 eV.", "At 633 nm, depending on the polarisation, the reflectance runs from 34 to 44%, a contrast of 9 points by the unrounded values.", "The absorption of a small sphere of it in water has no strong, clear peak between 0.5 and 5 eV, but rises to 51 μm² per μm³ by 5 eV. The sphere's plasmon needs ε₁ near −3.5 and a small ε₂.", "From 2.96 eV to 4.43 eV, ε₁ is negative for one polarisation and positive for another, and that is the widest of several such stretches. But to count as hyperbolic it has to be larger in size than ε₂ in both, and no such range is 0.05 eV wide. Within that stretch it comes nearest at 3.44 eV, where ε is −3.9 + 9.6i at 44° from c and 7.7 + 11i at 30° from a."]}, "run_times": {"this_property": ["r²SCAN+rVV10 single point with independent-particle optics (12 atoms, 192 k-points, 210 bands, k·p interpolation between the k-points): 72 s on 16 vCPUs (AMD EPYC)."]}}